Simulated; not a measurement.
{"formula": "Nd3Ni13B2", "space_group": "P6/mmm", "property": "relaxed structure and ground state", "method": {"name": "vdW-DF3-opt2", "program": "VASP 6.6.1", "in_general": "The crystal is relaxed with density functional theory in VASP, a plane-wave PAW code, using vdW-DF3-opt2, a nonlocal van der Waals functional, with spin. DFT starts from a learned potential's guess (PET-MAD or PET-OMat) where that lies near the starting structure, and from the starting structure too where the guess goes far. A few collinear magnetic orders are tried wherever a moment survives, and the relaxation keeps the starting symmetry unless such an order lowers it. All this is at 0 K, for perfectly ordered crystals, without zero-point energy, spin–orbit coupling or a Hubbard U. VASP gives the energies, forces and stresses, and our own optimiser moves the atoms and the cell, with the stress corrected for the finite cutoff.", "caveats": ["Holding 4f in the core can leave false steps in formation energy against La and Lu, which keep it in the valence. We haven't measured them in vdW-DF3-opt2. A frozen 4f shell overstates the lanthanides' contraction. In our r²SCAN tests against measured cells, insulators' volumes were typically 2% too large with Pr or Nd and 1 to 2% too small with Dy to Tm, against 0.5% too large with Y, La or Lu.", "This functional's exchange is a GGA's, which makes a magnetic insulator's gap far too narrow, or closes it. In our test rev-vdW-DF2 gave NiCl₂ 1.0 eV, where HSE06 gave 4.2.", "Our PAW files hold the 4f electrons of Nd in the core, as those of a trivalent ion, so its 4f moments and levels are left out unless a method treats that shell by name."]}, "notes": ["Nd is calculated as trivalent, with its 4f electrons held in the core, so their moment and levels are left out.", "Holding 4f in the core can leave false steps in formation energy against La and Lu, which keep it in the valence. We haven't measured them in vdW-DF3-opt2. A frozen 4f shell overstates the lanthanides' contraction. In our r²SCAN tests against measured cells, insulators' volumes were typically 2% too large with Pr or Nd and 1 to 2% too small with Dy to Tm, against 0.5% too large with Y, La or Lu.", "This functional's exchange is a GGA's, which makes a magnetic insulator's gap far too narrow, or closes it. In our test rev-vdW-DF2 gave NiCl₂ 1.0 eV, where HSE06 gave 4.2."], "structure": {"cell": {"a": 4.993, "c": 10.874}, "sites": [["Nd", "1a", 0, 0, 0], ["Nd", "2e", 0, 0, 0.3281], ["Ni", "3g", 0.5, 0, 0.5], ["Ni", "4h", "1/3", "2/3", 0.3192], ["Ni", "6i", 0.5, 0, 0.1335], ["B", "2c", "1/3", "2/3", 0]], "relaxed_in": "vdW-DF3-opt2", "starting_structure": "a measured one from the Crystallography Open Database", "before_relaxation": {"space_group": "P6/mmm", "cell": {"a": 5.005, "c": 10.904}, "sites": [["Nd", "1a", 0, 0, 0], ["Nd", "2e", 0, 0, 0.328], ["Ni", "3g", 0.5, 0, 0.5], ["Ni", "4h", "1/3", "2/3", 0.323], ["Ni", "6i", 0.5, 0, 0.134], ["B", "2c", "1/3", "2/3", 0]]}}, "values": {"volume_Å3_per_atom": 13.04, "density_g_per_cm3": 8.61, "formation_energy_eV_per_atom": -0.396, "band_gap_eV": 0.0, "magnetic_order_without_4f_moments": "ferromagnetic", "net_spin_moment_without_4f_moments_μB_per_formula_unit": 1.1, "largest_atomic_spin_moment_without_4f_moments_μB": 0.24}, "measured": ["Measured at an unlisted temperature: a = 5.005 Å and c = 10.904 Å (Dopovidi Akademii Nauk Ukrains'koi RSR, Seriya A: Fiziko-Matematichni Ta Tekhnichni Nauki 43, 87, 1981; COD 1510785). The relaxed volume is 0.8% smaller. In the measured cell, the relaxed fractional coordinates put every atom within 0.05 Å of its measured place."], "notes_on_the_results": {"notes": ["Relaxed Nd₃Ni₁₃B₂: space group P6/mmm, 18 atoms in the primitive cell, 13.04 Å³ per atom, 8.61 g/cm³", "Neighbours: Nd1 has 6 B at 2.88 Å, 12 Ni at 2.89 Å and 2 Nd at 3.57 Å. Nd2 has 18 Ni (6 at 2.88, 6 at 3.12 and 6 at 3.27 Å) and 2 Nd at 3.57 and 3.74 Å. Ni1 has 8 Ni (4 at 2.44 and 4 at 2.50 Å) and 4 Nd at 3.12 Å [icosahedron]. Ni2 has 9 Ni (3 at 2.44, 3 at 2.48 and 3 at 2.88 Å) and 3 Nd at 2.88 Å. Ni3 has 2 B at 2.05 Å (90° apart), 6 Ni (2 at 2.48 and 4 at 2.50 Å) and 4 Nd (2 at 2.89 and 2 at 3.27 Å) [1 more Ni at 2.90 Å]. B has 6 Ni at 2.05 Å and 3 Nd at 2.88 Å [BNi₆Nd₃ tricapped trigonal prism].", "Formation energy: −0.396 eV per atom, from double hcp Nd (space group P6_3/mmc), ferromagnetic fcc Ni (space group Fm-3m) and α-rhombohedral B (space group R-3m).", "Magnetism: undecided, since the lowest states are too close to rank with confidence. One has opposed spins and no net moment, and the results here are for another, which is ferromagnetic, with a net moment of 1.10 μB per formula unit (μ₀M = 0.055 T). The moments within atomic spheres, whose radii are about 0.4 of each atom's shortest bond and so grow with it, are Ni1 0.24, Ni2 0.13 μB. DFT often gives a metal weak moments that the real one lacks, so these may not be real. Nd's 4f moment is left out, since its 4f electrons are held in the core.", "No state is clearly lower than this one, of those found from six collinear starts. On the structure relaxed from parallel spins, rougher runs with fewer k-points give the states these energies in meV per magnetic atom, by the share of Ni1–Ni1 pairs that are opposed: all at 10.87 Å, −0.4; parallel, 0; no moments, +2.3. With the full k-points, and relaxed only where that promised a gain, the best other state lies 0.7 meV per magnetic atom lower. That is within these runs' error, and here parallel spins are shown. The atoms that count as magnetic here are 54% of the Ni.", "Band gap (vdW-DF3-opt2): none, so it is a metal. The density of states at the Fermi level, averaged over about 0.1 eV, is 0.75 per eV per atom. Its spin polarisation is 43%, in favour of the minority spin."]}, "run_times": {"this_calculation": ["The learned potential PET-OMat, first guess at the structure, which DFT may not use (18 atoms): 7 s on 4 vCPUs (AMD EPYC).", "VASP, vdW-DF3-opt2 single point, 11 runs: from 1.9 min (18 atoms, 147 k-points, light settings) to 34 min (36 atoms, 128 k-points, spin-polarised) on 32 vCPUs, summing to 2.0 h.", "The learned potential PET-OMat, finite-difference Hessian to precondition DFT's relaxation (18 atoms): 11 s on 4 vCPUs (AMD EPYC).", "VASP, vdW-DF3-opt2 relaxation (18 atoms, 108 k-points, spin-polarised, 3 steps): 22 min on 32 vCPUs (AMD EPYC).", "VASP, vdW-DF3-opt2 single point with band energies (18 atoms, 256 k-points, bands at 72 k-points, spin-polarised): 19 min on 32 vCPUs (AMD EPYC).", "Together these used 87 vCPU-hours."]}}